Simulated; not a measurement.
{"formula": "Sc6AuC4", "space_group": "Cmcm", "property": "relaxed structure and formation energy", "method": {"name": "r²SCAN", "program": "dft", "known_error": "On alloys and other crystals with few anions or none in our tests, it missed measured formation enthalpies by 0.05 eV per atom and volumes by 1.5% on average. Its competing phases and elements may have used any of our builds. Put on one zero, their energies agreed within 0.13 meV per atom in nine of ten, but about one magnetic run in fifty ended in another state."}, "notes": ["A learned potential took the relaxation's first steps, and DFT finished it. No distortion of lower symmetry was looked for, except any that an order of spins or orbitals brings, so the crystal may be unstable against one.", "The values with spin–orbit coupling rest on a further run, with no atom moved. All the others leave it out.", "The hull is built from a list of measured and predicted phases of these elements, in the same method. Most of those were relaxed by a learned potential and then loosely by DFT, which in a few left the potential's cell as it was.", "In our tests the cohesive energies of 22 transition metals missed by 0.4 eV per atom on average, and a compound carries its elements' errors in proportion.", "The states at the Fermi level are averaged over about 0.1 eV.", "A label such as Sc1 counts that element's sites, in the structure's order.", "The formation energy is relative to hcp Sc (ferromagnetic in r²SCAN, unlike the real metal; the moments lower that metal by about 40 meV per Sc atom), fcc Au and graphite.", "Our list of phases has no other structure of this formula, so none was compared."], "structure": {"cell": {"a": 3.438, "b": 11.165, "c": 17.611}, "sites": [["Sc", "4a", 0, 0, 0], ["Sc", "4c", 0, 0.1619, 0.25], ["Sc", "8f", 0, 0.2703, 0.5747], ["Sc", "8f", 0, 0.4701, 0.1437], ["Au", "4c", 0, 0.8567, 0.25], ["C", "8f", 0, 0.0938, 0.1315], ["C", "8f", 0, 0.3626, 0.0408]], "relaxed_in": "r²SCAN", "before_relaxation": {"source": "a calculated one from the Alexandria database", "space_group": "Cmcm", "cell": {"a": 3.399, "b": 11.232, "c": 17.859}, "sites": [["Sc", "4a", 0, 0, 0], ["Sc", "4c", 0, 0.1513, 0.25], ["Sc", "8f", 0, 0.2727, 0.5748], ["Sc", "8f", 0, 0.4696, 0.1435], ["Au", "4c", 0, 0.85, 0.25], ["C", "8f", 0, 0.0948, 0.1287], ["C", "8f", 0, 0.3632, 0.041]]}}, "values": {"formation_energy_eV_per_atom": -0.612, "energy_above_hull_meV_per_atom": 64, "cohesive_energy_eV_per_atom": 5.89, "band_gap_eV": 0.0, "states_at_fermi_level_per_eV_per_atom": 0.29, "unenhanced_sommerfeld_coefficient_mJ_per_K2_per_mol_of_atoms": 0.68, "density_g_per_cm3": 5.06, "volume_Å3_per_atom": 15.36, "magnetic_order": "none", "formation_energy_with_spin_orbit_eV_per_atom": -0.617, "band_gap_with_spin_orbit_eV": 0.0, "states_at_fermi_level_with_spin_orbit_per_eV_per_atom": 0.34, "dimensions_of_bonding": 3, "is_polar": false, "nearest_neighbours_Å": {"Sc–C": 2.17, "Sc–Au": 2.77}, "neighbours": {"Sc1": "6 C (4 at 2.41 and 2 at 2.54 Å) and 12 Sc at 3.08 to 3.44 Å [ScC₆ octahedron]", "Sc2": "2 C at 2.22 Å (140° apart), 3 Au (2 at 2.77 and 1 at 3.41 Å) and 10 Sc (4 at 3.32, 2 at 3.44 and 4 at 3.61 Å)", "Sc3": "5 C (1 at 2.28, 2 at 2.35 and 2 at 2.50 Å), 12 Sc at 3.14 to 3.61 Å and 1 Au at 3.40 Å", "Sc4": "3 C (1 at 2.17 and 2 at 2.22 Å), 2 Au at 2.84 Å and 9 Sc at 3.08 to 3.44 Å", "Au": "9 Sc (6 at 2.77 to 2.84 and 3 at 3.40 to 3.41 Å)", "C1": "6 Sc (3 at 2.22, 2 at 2.50 and 1 at 2.54 Å)", "C2": "6 Sc at 2.17 to 2.41 Å"}, "shortest_distances_of_other_pairs_Å": {"Au–Au": 3.44}, "lowest_mixture_of_other_formulas": [{"formula": "Sc4C3", "space_group": "I-43d", "share_of_atoms": 0.818, "formation_energy_eV_per_atom": -0.641, "structure_is_from": "the Materials Project"}, {"formula": "ScAu2", "space_group": "I4/mmm", "share_of_atoms": 0.117, "formation_energy_eV_per_atom": -0.874, "structure_is_from": "the Materials Project"}, {"formula": "Sc3AuC", "space_group": "Pnma", "share_of_atoms": 0.065, "formation_energy_eV_per_atom": -0.76, "structure_is_from": "OQMD"}], "energy_above_that_mixture_meV_per_atom": 64}, "notes_on_the_results": {"notes": ["Through its 2 to 6 C, each Sc shares edges with 0 to 12 Sc, and corners with 6 to 10 Sc (Sc–C–Sc 97 to 177°). That count leaves out Au.", "No lower state came from starting with parallel spins."]}, "run_times": {"relaxation_and_ground_state": ["The learned potential PET-MAD, first guess at the structure, which DFT may not use (22 atoms): 11 s on 4 vCPUs (Intel Xeon).", "r²SCAN single point, 2 runs (22 atoms): 16 s (120 k-points, light settings) and 33 s (40 k-points, spin-polarised) on 4 vCPUs (AMD EPYC).", "r²SCAN single point, 3 runs (22 atoms): from 11 s (120 k-points, spin-polarised, light settings) to 17 s (300 k-points) on 16 vCPUs (AMD EPYC), summing to 43 s.", "r²SCAN relaxation (22 atoms, 225 k-points, 6 steps): 27 s on 16 vCPUs (AMD EPYC).", "r²SCAN single point with band energies (22 atoms, 160 k-points, bands at 143 k-points): 50 s on 16 vCPUs (Intel Xeon).", "r²SCAN single point with density of states (22 atoms, 54 k-points, 432-point k-mesh for the density of states): 15 s on 16 vCPUs (AMD EPYC).", "r²SCAN+SOC single point with density of states (22 atoms, 54 k-points, 432-point k-mesh for the density of states): 95 s on 16 vCPUs (Intel Xeon).", "Together these used 65 vCPU-minutes."]}}